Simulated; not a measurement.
{"formula": "Sr2CuNiN2", "space_group": "Pmmm", "property": "relaxed structure and formation energy", "method": {"name": "r²SCAN", "program": "dft", "known_error": "On compounds other than oxides and halides in our tests, it missed measured formation enthalpies by 0.06 eV per atom and volumes by 1.6% on average. Its competing phases and elements may have used any of our builds. Put on one zero, their energies agreed within 0.13 meV per atom in nine of ten, but about one magnetic run in fifty ended in another state."}, "notes": ["A learned potential took the relaxation's first steps, and DFT finished it. No distortion of lower symmetry was looked for, except any that an order of spins or orbitals brings, so the crystal may be unstable against one.", "The hull is built from a list of measured and predicted phases of these elements, in the same method. Most of those were relaxed by a learned potential and then loosely by DFT, which in a few left the potential's cell as it was.", "In our tests the cohesive energies of 22 transition metals missed by 0.4 eV per atom on average, and a compound carries its elements' errors in proportion.", "The states at the Fermi level are averaged over about 0.1 eV.", "A label such as N1 counts that element's sites, in the structure's order.", "Our list of phases has no other structure of this formula, so none was compared.", "This is the lowest state found from 11 collinear starts. The list's distances and energies, per Ni, are from rougher runs with fewer k-points, on the structure relaxed from parallel spins."], "structure": {"cell": {"a": 3.573, "b": 3.744, "c": 7.595}, "sites": [["Sr", "2q", 0, 0, 0.2494], ["Cu", "1f", 0.5, 0.5, 0], ["Ni", "1h", 0.5, 0.5, 0.5], ["N", "1b", 0.5, 0, 0], ["N", "1g", 0, 0.5, 0.5]], "relaxed_in": "r²SCAN", "before_relaxation": {"source": "a calculated one, made by putting other elements into a structure from the Materials Project or the Crystallography Open Database and relaxing it with the learned potential PET-OMat", "space_group": "Pmmm", "cell": {"a": 3.604, "b": 3.776, "c": 7.605}, "sites": [["Sr", "2q", 0, 0, 0.2513], ["Cu", "1f", 0.5, 0.5, 0], ["Ni", "1h", 0.5, 0.5, 0.5], ["N", "1b", 0.5, 0, 0], ["N", "1g", 0, 0.5, 0.5]]}}, "values": {"formation_energy_eV_per_atom": -0.578, "energy_above_hull_meV_per_atom": 27, "cohesive_energy_eV_per_atom": 4.2, "band_gap_eV": 0.0, "states_at_fermi_level_per_eV_per_atom": 0.26, "unenhanced_sommerfeld_coefficient_mJ_per_K2_per_mol_of_atoms": 0.62, "density_g_per_cm3": 5.32, "volume_Å3_per_atom": 16.93, "magnetic_order": "none", "list_of_orders": [{"order": "no moments", "energy_meV_per_magnetic_atom": 0}, {"order": "spins opposed in all of the Ni–Ni pairs at 3.74 Å (0.4 μB on Ni)", "energy_meV_per_magnetic_atom": 10.7}], "dimensions_of_bonding": 3, "is_polar": false, "nearest_neighbours_Å": {"Ni–N": 1.79, "Cu–N": 1.87, "Sr–N": 2.6}, "neighbours": {"Sr": "4 N (2 at 2.60 and 2 at 2.67 Å), 4 Cu at 3.21 Å and 4 Ni at 3.21 Å", "Cu": "2 N at 1.87 Å (180° apart) and 8 Sr at 3.21 Å", "Ni": "2 N at 1.79 Å (180° apart) and 8 Sr at 3.21 Å", "N1": "2 Cu at 1.87 Å (180° apart) and 4 Sr at 2.60 Å [NCu₂Sr₄ octahedron, angles 87 to 93°]", "N2": "2 Ni at 1.79 Å (180° apart) and 4 Sr at 2.67 Å [NNi₂Sr₄ octahedron]"}, "shortest_distances_of_other_pairs_Å": {"Sr–Sr": 3.57, "Cu–Cu": 3.57, "Ni–Ni": 3.57, "Cu–Ni": 3.8}, "lowest_mixture_of_other_formulas": [{"formula": "Sr2NiN2", "space_group": "I4/mmm", "share_of_atoms": 0.833, "formation_energy_eV_per_atom": -0.727}, {"formula": "Cu", "share_of_atoms": 0.167}], "energy_above_that_mixture_meV_per_atom": 27}, "notes_on_the_results": {"notes": ["Through its 4 N, Sr shares edges with 2 Sr, and corners with 8 Sr (Sr–N–Sr 87 to 180°). That count leaves out Cu and Ni.", "The formation energy is relative to fcc Sr (ferromagnetic in r²SCAN, unlike the real metal; the moments lower that metal by about 8 meV per Sr atom), fcc Cu, ferromagnetic fcc Ni and N₂ molecules."]}, "run_times": {"relaxation_and_ground_state": ["r²SCAN single point, 17 runs: from 7 s (6 atoms, 320 k-points, light settings) to 34 s (12 atoms, 160 k-points, spin-polarised, light settings) on 4 vCPUs (AMD EPYC), summing to 5.4 min.", "r²SCAN single point (24 atoms, 96 k-points, spin-polarised, light settings): 23 s on 16 vCPUs (AMD EPYC).", "r²SCAN relaxation, 2 runs (6 atoms, 392 k-points, spin-polarised, 6 steps): 14 s each on 16 vCPUs (AMD EPYC).", "r²SCAN single point with band energies (6 atoms, 448 k-points, bands at 373 k-points): 6 s on 16 vCPUs (AMD EPYC).", "Together these used 37 vCPU-minutes."]}}